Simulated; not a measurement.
{"formula": "NiRh4Zn", "space_group": "C2/m", "property": "Bader charges", "method": {"name": "r²SCAN, with Bader's analysis of the density", "program": "our DFT code", "known_error": "In our tests on over 100 crystals, our DFT code's and VASP's mean charges of an element differed by 0.01 e in the median, and by about 0.3 e at most, in perchlorates, where our DFT code's match a calculation with all the electrons."}, "notes": ["A Bader charge is not an oxidation state: in a salt it's usually smaller, and in an alloy it also counts how the atoms share the space.", "Our own script averages the atoms' charges, and gives any maximum of the density on a bond between two like atoms of a non-metal or metalloid to those atoms.", "Electrons between the atoms, as in an electride, count as an atom's unless the density has a maximum there.", "The remaining notes are on the crystal's structure and ground state.", "r²SCAN can give a metal moments that are too large, or that the real one lacks, and can choose the wrong order."], "values": {"mean_charges_e": {"Ni": 0.15, "Rh": -0.16, "Zn": 0.47}, "mean_basin_volumes_Å3": {"Ni": 10.8, "Rh": 14.5, "Zn": 10.3}}, "structure": {"cell": {"a": 4.59, "b": 7.928, "c": 4.588, "beta": 108.26}, "sites": [["Ni", "2a", 0, 0, 0], ["Rh", "4g", 0, 0.334, 0], ["Rh", "4h", 0, 0.1639, 0.5], ["Zn", "2d", 0, 0.5, 0.5]], "relaxed_in": "r²SCAN", "starting_structure": "a calculated one from the Alexandria database"}, "ground_state": {"method": "r²SCAN", "program": "our DFT code", "energy_above_hull_meV_per_atom": 72, "magnetic_order": "ferromagnetic"}, "run_times": {"this_property": ["Our DFT code, r²SCAN single point with Bader charges (6 atoms, 1,280 k-points, spin-polarised): 51 s on 16 vCPUs (AMD EPYC)."]}}